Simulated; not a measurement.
{"formula": "PdBiSb", "space_group": "Pmn2_1", "property": "relaxed structure and formation energy", "method": {"name": "r²SCAN+rVV10", "program": "dft"}, "notes": ["A learned potential took the relaxation's first steps, and DFT finished it. No distortion of lower symmetry was looked for, except any that an order of spins or orbitals brings, so the crystal may be unstable against one.", "The values with spin–orbit coupling rest on a further run, with no atom moved. All the others leave it out. In our tests on four compounds of Pb, formation energies lay 0.12 eV per atom below measured enthalpies on average without the coupling, and 0.03 below with it.", "The hull is built from a list of measured and predicted phases of these elements, in the same method. Most of those were relaxed by a learned potential and then loosely by DFT, which in a few left the potential's cell as it was.", "In our tests the cohesive energies of 22 transition metals missed by 0.4 eV per atom on average, and a compound carries its elements' errors in proportion.", "Without spin–orbit coupling, which lowers free atoms of Tl, Pb, Bi and Po, the cohesive energy is too high.", "The states at the Fermi level are averaged over about 0.1 eV."], "values": {"formation_energy_eV_per_atom": -0.272, "energy_above_hull_meV_per_atom": 17, "cohesive_energy_eV_per_atom": 3.53, "band_gap_eV": 0.0, "states_at_fermi_level_per_eV_per_atom": 0.43, "unenhanced_sommerfeld_coefficient_mJ_per_K2_per_mol_of_atoms": 1.02, "density_g_per_cm3": 9.69, "volume_Å3_per_atom": 24.96, "magnetic_order": "none", "formation_energy_with_spin_orbit_eV_per_atom": -0.25, "band_gap_with_spin_orbit_eV": 0.0, "states_at_fermi_level_with_spin_orbit_per_eV_per_atom": 0.45, "dimensions_of_bonding": 3, "is_polar": true, "nearest_neighbours_Å": {"Pd–Sb": 2.65, "Pd–Bi": 2.75}, "neighbours": {"Pd": "3 Sb (1 at 2.65 and 2 at 2.69 Å) and 3 Bi (1 at 2.75 and 2 at 2.78 Å)", "Bi": "3 Pd (1 at 2.75 and 2 at 2.78 Å) and 1 Sb at 2.97 Å", "Sb": "3 Pd (1 at 2.65 and 2 at 2.69 Å) and 1 Bi at 2.97 Å"}, "shortest_distances_of_other_pairs_Å": {"Bi–Bi": 3.96, "Sb–Sb": 3.96}, "lowest_mixture_of_other_formulas": [{"formula": "PdSb", "space_group": "P6_3/mmc", "share_of_atoms": 0.667, "formation_energy_eV_per_atom": -0.434, "structure_is_from": "the Materials Project"}, {"formula": "Bi", "share_of_atoms": 0.333}], "energy_above_that_mixture_meV_per_atom": 17}, "structure": {"cell": {"a": 4.098, "b": 5.436, "c": 6.723}, "sites": [["Pd", "2a", 0, 0.2328, 0], ["Bi", "2a", 0, 0.4639, 0.3644], ["Sb", "2a", 0, 0.0363, 0.6398]], "relaxed_in": "r²SCAN+rVV10", "before_relaxation": {"source": "a calculated one from the Alexandria database", "space_group": "Pmn2_1", "cell": {"a": 4.203, "b": 5.423, "c": 6.817}, "sites": [["Pd", "2a", 0, 0.2309, 0], ["Bi", "2a", 0, 0.4671, 0.3637], ["Sb", "2a", 0, 0.0324, 0.641]]}}, "notes_on_the_results": {"notes": ["The formation energy is relative to fcc Pd (ferromagnetic in r²SCAN+rVV10, unlike the real metal; the moments lower that metal by about 10 meV per Pd atom), rhombohedral Bi and rhombohedral Sb.", "Another structure of this formula, one built by analogy with a form of PtBiSb, in space group P2_13, is level with the crystal, and its volume is about 3% smaller.", "No lower state came from starting with parallel spins."], "on_the_method": {"known_error": "On compounds with a large volume per atom in our tests, it missed measured formation enthalpies by 0.06 eV per atom and volumes by 1.7% on average. Its competing phases and elements may have used any of our builds. Put on one zero, their energies agreed within 0.13 meV per atom in nine of ten, but about one magnetic run in fifty ended in another state."}}, "run_times": {"relaxation_and_ground_state": ["The learned potential PET-MAD, first guess at the structure, which DFT may not use (6 atoms): 7 s on 4 vCPUs (AMD EPYC).", "r²SCAN+rVV10 single point, 5 runs (6 atoms): from 19 s (224 k-points, light settings) to 56 s (600 k-points) on 4 vCPUs (Intel Xeon), summing to 2.7 min.", "r²SCAN+rVV10 relaxation, 2 runs (6 atoms, 6 steps): 7 s (240 k-points) and 13 s (600 k-points) on 16 vCPUs.", "r²SCAN+rVV10 single point with band energies (6 atoms, 280 k-points, bands at 256 k-points): 13 s on 16 vCPUs (Intel Xeon).", "r²SCAN+rVV10 single point with density of states (6 atoms, 180 k-points, 1,440-point k-mesh for the density of states): 29 s on 16 vCPUs (Intel Xeon).", "r²SCAN+rVV10+SOC single point with density of states (6 atoms, 180 k-points, 1,440-point k-mesh for the density of states): 28 s on 16 vCPUs (AMD EPYC).", "Together these used 35 vCPU-minutes."]}}